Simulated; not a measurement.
{"formula": "NaRhO2", "space_group": "R-3m", "property": "point defect", "of": {"defect": "O vacancy"}, "method": {"name": "HSE06 supercell at one k-point, with the atoms held where r²SCAN left them after a search in PBEsol, and corrected for its size", "program": "VASP 6.6.1, with our DFT code for the band gap and the permittivities, and pydefect 0.10.1 for the correction", "known_error": "Seven anion vacancies' levels were 0.5 eV from measured ones on average."}, "notes": ["Charges from +2 to −2 were calculated, in a supercell of 80 atoms whose images lie 10.3 Å apart. There, at one mean-value k-point, away from Γ, VASP relaxed eleven defect structures with PBEsol, and then, with r²SCAN, the best at each charge that the defect held. A relaxation stops, often at its first step in the second functional, once it is predicted to gain under 4 meV more in the first or 8 meV in the second, and that gain is counted. One that runs out of steps may have up to 50 meV left. The size correction (after Kumagai and Oba) uses a static permittivity of 6.0 to 11.0 by axis.", "Each charge's spin was chosen at a k-point that splits degenerate levels, and in PBEsol unless another came close there, so a higher one may be the true one.", "In such a compound of Rh, HSE06's gap may be too wide as well as too narrow, and the levels' depths err with it.", "The remaining notes are on the crystal's structure and ground state.", "In our tests on compounds of Rh, Ir, Pd, Pt or Au with oxygen or a halogen, the gap in r²SCAN was typically 30 to 50% narrower than HSE06's, which may itself be too wide."], "values": {"host_band_gap_eV": 3.22, "stable_charges": [0, -1, -2], "transition_levels": [{"charges": "0/-1", "above_valence_band_eV": 2.32, "below_conduction_band_eV": 0.9}, {"charges": "-1/-2", "above_valence_band_eV": 2.75, "below_conduction_band_eV": 0.47}]}, "structure": {"cell": {"a": 3.116, "c": 15.318}, "sites": [["Na", "3a", 0, 0, 0], ["Rh", "3b", 0, 0, 0.5], ["O", "6c", 0, 0, 0.2337]], "relaxed_in": "r²SCAN", "starting_structure": "a measured one from the Crystallography Open Database"}, "ground_state": {"method": "r²SCAN", "program": "our DFT code", "energy_above_hull_meV_per_atom": 0, "magnetic_order": "none"}, "notes_on_the_results": {"notes": ["VASP then ran HSE06 on three of the defect's structures and on the perfect cell, with the atoms held. Those are the states that were stable in r²SCAN or might become so, and the hybrid hasn't tested any other charge. The valence-band top is the perfect cell's highest level, moved by r²SCAN's step from its k-point to the true top, and the gap of 3.2 eV is HSE06's by our DFT code.", "As the Fermi level rises through the gap, the defect's charge goes from 0 to −1, then −2. (0/−1) lies 2.32 eV above the valence-band top and 0.90 eV below the conduction-band bottom. (−1/−2) lies 2.75 eV above the valence-band top and 0.47 eV below the conduction-band bottom. No positive state was found to be stable in the gap.", "Counting from the valence-band top, the study from r²SCAN's energies, in the same gap, has (0/−1) at 2.43 eV; (−1/−2) at 2.87 eV.", "At a charge of 0, its 3 nearest Rh (at first 2.07 Å away) move about 0.1 Å inwards, and its 3 nearest Na (at first 2.36 Å away) move about 0.05 Å outwards. At a charge of −1, with one unpaired electron and 69% of the atoms' spin on two Rh, its 3 nearest Rh (at first 2.07 Å away) move about 0.1 Å inwards, and its 3 nearest Na (at first 2.36 Å away) move by under 0.05 Å on average. At a charge of −2, with two unpaired electrons and 84% of the atoms' spin on three Rh, its 3 nearest Rh (at first 2.07 Å away) move about 0.15 Å inwards, and its 3 nearest Na (at first 2.36 Å away) move by under 0.05 Å on average."]}, "run_times": {"this_property": ["Our DFT code, r²SCAN single point (4 atoms, 256 k-points): 4 s on 4 vCPUs (Intel Xeon).", "Our DFT code, HSE06 single point with band energies (4 atoms, 256 k-points, bands at 3 k-points): 19 s on 16 vCPUs (Intel Xeon).", "Our DFT code, r²SCAN single point with band energies (4 atoms, 500 k-points, bands at 4 k-points): 5 s on 4 vCPUs (Intel Xeon).", "Our DFT code, r²SCAN DFPT Γ-point phonons, permittivity and Born charges with their ground state (4 atoms, 432 k-points, further k-points of its own for the field's response): 22 s on 4 vCPUs (AMD EPYC).", "pydefect, finite-size charge corrections, 13 runs: 2 to 3 s each on 4 vCPUs (AMD EPYC), summing to 32 s.", "Its runs, timed or not, include those on the perfect crystal, and the semilocal search for the defect's structures."]}}